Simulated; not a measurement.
{"formula": "Ba2EuReO6", "space_group": "Fm-3m", "property": "plasma frequency and Fermi velocity", "method": {"name": "r²SCAN", "program": "The DFT code and BoltzTraP2 26.3.1", "known_error": "In our tests on 28 metals, its plasma frequencies missed the measured ones by 13% in the median and were mostly too high, most of all in the magnets Fe and FeSn, at 1.7 and 2.6 times the measured."}, "notes": ["BoltzTraP2 interpolated the bands from 56 irreducible k-points. The sums over the Fermi surface are at 300 K, without spin–orbit coupling. The plasma frequency is Drude's, unscreened. All electrons are taken to have one mean free path λ, which isn't calculated. Correlations that make electrons heavier are left out.", "These are the figures of the magnetic order that is given, and can change much with that order.", "The remaining notes are on the crystal's structure and ground state.", "r²SCAN puts Eu's filled 4f levels too high, which narrows the gap of a compound of divalent Eu or closes it, and its volume can be 5% too small. It also binds trivalent Eu too weakly, by about 0.6 eV for each Eu atom beyond its usual error, in our test against measurement.", "Without a U, r²SCAN can turn an insulating oxide or halide with moments into a metal.", "The magnetic orders were compared without spin–orbit coupling, which is strong on Re, and can change which is lowest.", "r²SCAN can give a metal moments that are too large, or that the real one lacks, and can choose the wrong order."], "caution": "The crystal's structure or ground state is in some doubt; see the notes after the results.", "values": {"plasma_frequency_eV": 1.59, "rms_fermi_velocity_1e5_m_per_s": 1.83, "resistivity_times_mean_free_path_1e-16_ohm_m2": 37.3, "spin_polarisation_of_current_percent": 100}, "structure": {"cell": {"a": 8.503}, "sites": [["Ba", "8c", 0.25, 0.25, 0.25], ["Eu", "4a", 0, 0, 0], ["Re", "4b", 0.5, 0.5, 0.5], ["O", "24e", 0.2724, 0, 0]], "relaxed_in": "r²SCAN", "starting_structure": "a calculated one from the Materials Project"}, "ground_state": {"method": "r²SCAN", "program": "dft", "energy_above_hull_meV_per_atom": 0, "magnetic_order": "ferromagnetic"}, "notes_on_the_results": {"notes": ["The mean plasma frequency is 1.59 eV for the majority spin and 0.01 eV for the minority spin, which add in squares. In these sums the two spins have 0.44 and 0.00 states per eV and atom. With one relaxation time, the current's spin polarisation is 100%, in favour of the majority spin.", "The remaining notes are on the crystal's structure and ground state.", "Its Eu has a moment of about 6 μB, which marks it as trivalent, or nearly so. The real trivalent ion has no moment in its ground state, since its orbital moment, which is left out here, cancels its spin. r²SCAN also puts its one empty majority-spin 4f level at or just above the Fermi level, which closes any real gap or makes it far too narrow.", "The Re ions lie on a symmetry axis and, by a rough count from the net moment, may have their d level partly filled. Uniform strains that split it led to no clearly lower state, but no run started from a Jahn–Teller distortion that alternates from ion to ion. So r²SCAN could have missed a gap that needs such a distortion, or an order of the orbitals or charges."]}, "run_times": {"this_property": ["r²SCAN single point with band energies (10 atoms, 8×8×8 k-mesh, bands at 29 k-points, spin-polarised): 22 s on 4 vCPUs (AMD EPYC).", "r²SCAN single point with band energies, 2 runs (10 atoms, 8×8×8 k-mesh, spin-polarised): 10 s (bands at 56 k-points) and 30 s (bands at 320 k-points) on 16 vCPUs (AMD EPYC).", "BoltzTraP2, band interpolation and Boltzmann transport, 2 runs (10 atoms, 11 bands): 8 s (29 irreducible k-points) and 8 s (56 irreducible k-points) on 4 vCPUs (AMD EPYC).", "Together these used 13 vCPU-minutes."]}}